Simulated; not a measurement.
{"formula": "Ba8Bi4O17", "space_group": "Cm", "property": "band gap under pressure", "method": {"name": "r²SCAN, from cells of slightly less and more volume with the shape and atoms relaxed, at 0 K", "program": "dft", "known_error": "In our tests of r²SCAN on nine mostly stiff crystals without moments, the gap's dE/d ln V was on average 1.0 eV from the measured one and its dE/dP 7 meV per GPa, though a soft crystal's error per GPa can be many times that."}, "notes": ["The slopes leave out spin–orbit coupling, which can change them.", "The remaining notes are on the crystal's structure and ground state.", "The gap in r²SCAN is typically 20 to 30% too narrow, by our tests."], "caution": "Some of these results are doubtful; see the notes after them.", "values": {"gap_slope_with_pressure_meV_per_GPa": -18.6, "gap_slope_with_log_volume_eV": 1.34, "least_direct_gap_slope_with_log_volume_eV": 1.34, "hydrostatic_bulk_modulus_GPa": 72.1}, "structure": {"cell": {"a": 19.806, "b": 8.801, "c": 6.284, "beta": 107.25}, "sites": [["Ba", "2a", 0, 0, 0], ["Ba", "2a", 0.3643, 0, 0.3025], ["Ba", "4b", 0.0205, 0.2381, 0.5123], ["Ba", "4b", 0.1906, 0.2364, 0.1719], ["Ba", "4b", 0.3287, 0.2563, 0.7841], ["Bi", "2a", 0.1789, 0, 0.654], ["Bi", "2a", 0.514, 0, 0.0137], ["Bi", "2a", 0.6747, 0, 0.6546], ["Bi", "2a", 0.8414, 0, 0.3322], ["O", "2a", 0.0905, 0, 0.7785], ["O", "2a", 0.1115, 0, 0.3263], ["O", "2a", 0.25, 0, 0.9777], ["O", "2a", 0.2663, 0, 0.5262], ["O", "2a", 0.459, 0, 0.6763], ["O", "2a", 0.5704, 0, 0.3655], ["O", "2a", 0.6081, 0, 0.94], ["O", "2a", 0.7398, 0, 0.4317], ["O", "2a", 0.7791, 0, 0.9841], ["O", "2a", 0.8899, 0, 0.6787], ["O", "2a", 0.9431, 0, 0.3055], ["O", "4b", 0.1758, 0.2428, 0.6555], ["O", "4b", 0.331, 0.2674, 0.3357], ["O", "4b", 0.4657, 0.1975, 0.0676]], "relaxed_in": "r²SCAN", "starting_structure": "a calculated one from the Alexandria database"}, "ground_state": {"method": "r²SCAN", "program": "dft", "energy_above_hull_meV_per_atom": 10, "band_gap_eV": 1.31, "band_gap_with_spin_orbit_eV": 1.29, "magnetic_order": "none"}, "notes_on_the_results": {"notes": ["With 2% less and more volume (steps of 0.02 in ln V), and the shape and atoms relaxed, the pressure changes by +1.53 and −1.35 GPa, which is a bulk modulus of 72.1 GPa. Each 1% of volume changes a by 0.45%, b by 0.28% and c by 0.34%, and the angles too.", "The r²SCAN gap changes by −26 meV when squeezed and by +27 meV when stretched, so dE/d ln V is 1.34 eV and dE/dP is −18.6 meV per GPa.", "The gap stays direct, so the least direct gap has nearly the same slope.", "Its elastic constants didn't settle whether the structure is mechanically stable, and these results are for it with its symmetry kept."]}, "run_times": {"this_property": ["r²SCAN relaxation in a fixed cell, 7 runs (29 atoms, 75 k-points): from 55 s (5 steps) to 1.7 min (8 steps) on 16 vCPUs (AMD EPYC), summing to 9.2 min.", "r²SCAN single point with band energies, 3 runs (29 atoms, 24 k-points, bands at 28 k-points): 18 to 23 s each on 16 vCPUs (AMD EPYC), summing to 63 s.", "Together these used 2.7 vCPU-hours."]}}